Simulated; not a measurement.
{"formula": "Mn3(AsO4)2", "space_group": "P2_1/c", "property": "electronic permittivity and Born charges", "method": {"name": "HSE06 perturbation theory, with the ions held, on the structure from r²SCAN+U (U = 1.7 eV on Mn), in its magnetic order", "program": "dft", "known_error": "In our tests of HSE06 on 15 magnetic insulators, beside four in which it gave no value or didn't finish, the electronic permittivity was typically 6% from the measured one, and no crystal's mean error was much over 10%, except in two compounds of Eu, whose values were 20 and 51% too high."}, "notes": ["The indices and the reflectance, at normal incidence, hold well below the gap and above the vibrations, and the polarisability is by Clausius and Mossotti's relation. A single permittivity is a mean over directions, and the single index and the reflectance follow from the mean electronic permittivity. The principal indices are listed lowest first, and the birefringence is their spread.", "Tensors have x along a and y in the plane of a and b, and a Born tensor is that of the atom at its site's listed position, with a row for each direction of the field. An element's sites are numbered in the structure's order.", "The structure's stability wasn't tested in HSE06.", "The remaining notes are on the crystal's structure and ground state.", "In our tests on oxides of divalent Mn or Ni, the gap in r²SCAN with a U was mostly too narrow, by up to 1.8 eV.", "r²SCAN+U can choose the wrong magnetic order, or give one to a crystal that really has none."], "caution": "The crystal's structure or ground state is in some doubt; see the notes after the results.", "structure": {"cell": {"a": 5.458, "b": 6.85, "c": 10.127, "beta": 115.96}, "sites": [["Mn", "2a", 0, 0, 0], ["Mn", "4e", 0.2745, 0.1477, 0.3773], ["As", "4e", 0.3476, 0.6582, 0.3052], ["O", "4e", 0.1174, 0.6997, 0.1302], ["O", "4e", 0.232, 0.0322, 0.8688], ["O", "4e", 0.3383, 0.1188, 0.1862], ["O", "4e", 0.3782, 0.6528, 0.9187]], "relaxed_in": "r²SCAN+U (U = 1.7 eV on Mn)", "starting_structure": "a measured one from the Crystallography Open Database"}, "values": {"electronic_permittivity": 3.19, "refractive_index": 1.79, "principal_refractive_indices": [1.768, 1.783, 1.806], "birefringence": 0.038, "reflectance_below_the_gap": 0.08, "electronic_polarisability_Å3_per_formula_unit": 17.1, "electronic_permittivity_tensor": [[3.22, 0, 0.07], [0, 3.18, 0], [0.07, 0, 3.17]], "born_charges_e": [{"site": "Mn1", "mean": 2.55, "tensor": [[2.72, 0.37, 0.19], [0.01, 2.12, 0.09], [-0.1, -0.51, 2.8]]}, {"site": "Mn2", "mean": 2.39, "tensor": [[2.29, -0.2, -0.11], [-0.21, 2.66, 0], [0.27, -0.02, 2.24]]}, {"site": "As", "mean": 3.44, "tensor": [[3.55, 0.19, 0.24], [-0.05, 3.42, -0.2], [0.01, 0.08, 3.35]]}, {"site": "O1", "mean": -1.72, "tensor": [[-1.79, -0.04, -0.4], [0.09, -1.44, 0.46], [-0.42, 0.36, -1.93]]}, {"site": "O2", "mean": -1.8, "tensor": [[-1.77, 0.28, 0.27], [0.39, -2.18, -0.46], [0.25, -0.23, -1.46]]}, {"site": "O3", "mean": -1.8, "tensor": [[-2.48, -0.25, 0], [-0.33, -1.25, -0.22], [0.11, -0.09, -1.67]]}, {"site": "O4", "mean": -1.78, "tensor": [[-1.14, -0.1, -0.09], [-0.2, -2.27, 0.38], [-0.18, 0.35, -1.94]]}]}, "ground_state": {"method": "r²SCAN+U", "program": "dft", "energy_above_hull_meV_per_atom": 0, "magnetic_order": "ferrimagnetic", "kind_of_order_is_decided_in_this_method": false}, "notes_on_the_results": {"notes": ["The remaining notes are on the crystal's structure and ground state.", "The magnetic order is undecided, since the lowest states are too close to rank with confidence.", "The gap depends on the order: in r²SCAN+U and on the same k-points, another state, with opposed spins and no net moment, has a gap that is 0.21 eV wider."]}, "run_times": {"this_property": ["HSE06 single point (26 atoms, 18 k-points, spin-polarised): 53 s on 16 vCPUs (AMD EPYC).", "HSE06 DFPT permittivity and Born charges with their ground state (26 atoms, 18 k-points, spin-polarised): 20 min on 32 vCPUs (AMD EPYC).", "Together these used 11 vCPU-hours."]}}